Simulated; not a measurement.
{"formula": "BaSn2S5", "space_group": "Pccn", "property": "an insulator's quasiparticle gap, with spin–orbit coupling", "method": {"name": "G₀W₀ with spin–orbit coupling, starting from the crystal as relaxed in r²SCAN+rVV10", "program": "dft", "run_in": "G₀W₀ with spin–orbit coupling", "as_run": ["G₀W₀ from r²SCAN, by the DFT code, on the structure that r²SCAN+rVV10 relaxed in the DFT code, with the screening's full dependence on frequency and without phonons. Each band edge is then moved as spin–orbit coupling moves it in r²SCAN."], "by_quantity": ["band gap, least direct gap: G₀W₀ from r²SCAN, plus r²SCAN's shift by spin–orbit coupling"], "in_general": "One step of many-body perturbation theory corrects the band edges, usually r²SCAN's. With elements beyond Ni, each then moves as spin–orbit coupling moves it in r²SCAN. Excitons and phonons are left out. On 23 heavy-atom crystals it missed measured gaps by 0.2 eV on average and 0.9 at worst, mostly too wide. Beyond those, CsF's was 0.8 too narrow. Copper's filled d levels make gaps about 1 eV too narrow, probably partly because our basis is incomplete. The DFT code calculates the quasiparticle levels, and r²SCAN's with and without the coupling. Our own scripts extrapolate the first in plane waves and k-points, interpolate them onto the crystal's denser bands, and add the coupling's effect.", "caveats": ["No parameter was fitted to measurement, but r²SCAN is G₀W₀'s usual start here because it came nearest to measured gaps in tests, which may have included this crystal."]}, "notes": ["G₀W₀ from r²SCAN, by the DFT code, on the structure that r²SCAN+rVV10 relaxed in the DFT code, with the screening's full dependence on frequency and without phonons. Each band edge is then moved as spin–orbit coupling moves it in r²SCAN."], "caution": "Some of these results are doubtful; see the notes after them.", "structure": {"cell": {"a": 6.673, "b": 10.693, "c": 11.352}, "sites": [["Ba", "4c", 0.25, 0.25, 0.1979], ["Sn", "8e", 0.2463, 0.5597, 0.4716], ["S", "4d", 0.25, 0.75, 0.3438], ["S", "8e", 0.0499, 0.5287, 0.6505], ["S", "8e", 0.0708, 0.1357, 0.4364]], "relaxed_in": "r²SCAN+rVV10", "starting_structure": "a measured one from the Crystallography Open Database"}, "values": {"band_gap_by_G₀W₀_plus_r²SCAN's_shift_by_spin–orbit_coupling_in_eV": 2.75, "least_direct_gap_by_G₀W₀_plus_r²SCAN's_shift_by_spin–orbit_coupling_in_eV": 2.84, "excess_of_the_least_direct_gap_over_the_band_gap_by_G₀W₀_plus_r²SCAN's_shift_by_spin–orbit_coupling_in_eV": 0.09}, "notes_on_the_results": {"notes": ["Band gap in G₀W₀, with spin–orbit coupling: 2.75 eV, indirect, from a point near k = (0, 0, 0.39) to Γ. At their nearest, the two edges' k-points lie 0.22 Å⁻¹ apart. The least direct gap is 2.84 eV, at Γ. Here k is in the reciprocal axes of the conventional cell. Without the coupling the band gap is 2.75 eV. The steps and the error that follow are of that gap.", "In r²SCAN without rVV10, G₀W₀'s two edge states lie 1.99 eV apart. With bare exact exchange in place of r²SCAN's exchange and correlation they would lie 8.0 eV apart, so screening takes back 5.3 eV. The quasiparticles' weights Z are 0.76 at the top and 0.79 at the bottom.", "Convergence: 8 k-points, with the screening and the empty bands cut off at 100 eV, give an unconverged 2.74 eV. Extrapolating the mesh, from 4 and 8 points, changes that by 0.00 eV. Extrapolating the basis, by runs with harder PAW files and cutoffs of up to 260 eV on a coarser mesh, and by a remainder that is fitted to higher cutoffs in small cells, changes it by +0.01 eV. An edge lies between the mesh's points, where the correction is interpolated. The numerical error is about ±0.06 eV, mostly from the basis."], "on_the_method": {"caveats": ["An edge lies between the mesh's points, where the correction is interpolated. The numerical error is about ±0.06 eV, mostly from the basis."], "uncertainty_of_the_calculation": {"band gap": "0.06 eV"}}}, "run_times": {"this_calculation": ["G₀W₀@r²SCAN quasiparticle energies with their ground state, 3 runs (32 atoms): from 33 s (4 k-points, 1,975 bands, 100 eV screening cutoff) to 85 s (8 k-points, 1,975 bands, 100 eV screening cutoff) on 16 vCPUs (AMD EPYC), summing to 2.8 min.", "G₀W₀@r²SCAN quasiparticle energies with their ground state (32 atoms, 2 k-points, 1,975 bands, 100 eV screening cutoff): 2.1 min on 4 vCPUs (Intel Xeon).", "G₀W₀@r²SCAN quasiparticle energies with their ground state, 2 runs (32 atoms, 2 k-points): 63 s (4,066 bands, 165 eV screening cutoff) and 4.7 min (7,879 bands, 260 eV screening cutoff) on 60 vCPUs (AMD EPYC).", "r²SCAN+rVV10 single point with band energies, 2 runs (32 atoms, 12 k-points): 14 s (bands at 1 k-point) and 16 s (bands at 2 k-points) on 4 vCPUs (AMD EPYC).", "r²SCAN single point (32 atoms, 12 k-points): 22 s on 4 vCPUs (AMD EPYC).", "r²SCAN single point (32 atoms, 54 k-points): 13 s on 16 vCPUs (AMD EPYC).", "r²SCAN single point with band energies, 3 runs (32 atoms, 12 k-points): from 9 s (bands at 7 k-points) to 22 s (bands at 48 k-points) on 16 vCPUs (AMD EPYC), summing to 45 s.", "r²SCAN single point with band energies (32 atoms, 12 k-points, bands at 2 k-points): 14 s on 4 vCPUs (AMD EPYC).", "r²SCAN+SOC single point with band energies (32 atoms, 12 k-points, with a search for the band edges over many further k-points): 59 s on 16 vCPUs (Intel Xeon).", "Together these used 7.3 vCPU-hours."]}}